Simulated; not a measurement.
{"formula": "La3Y5S8", "space_group": "R-3m", "property": "plasma frequency and Fermi velocity", "method": {"name": "r²SCAN", "program": "The DFT code and BoltzTraP2 26.3.1", "known_error": "In our tests on 28 metals, its plasma frequencies missed the measured ones by 13% in the median and were mostly too high, most of all in the magnets Fe and FeSn, at 1.7 and 2.6 times the measured."}, "notes": ["BoltzTraP2 interpolated the bands from 9224 irreducible k-points. The sums over the Fermi surface are at 300 K, without spin–orbit coupling. The plasma frequency is Drude's, unscreened. All electrons are taken to have one mean free path λ, which isn't calculated. Correlations that make electrons heavier are left out."], "values": {"plasma_frequency_eV": 5.46, "rms_fermi_velocity_1e5_m_per_s": 7.32, "resistivity_times_mean_free_path_1e-16_ohm_m2": 12.9, "lowest_plasma_frequency_eV": 5.39, "highest_plasma_frequency_eV": 5.58, "resistivity_times_mean_free_path_along_best_axis_1e-16_ohm_m2": 12.2, "resistivity_times_mean_free_path_along_worst_axis_1e-16_ohm_m2": 13.3}, "structure": {"cell": {"a": 7.959, "c": 19.874}, "sites": [["La", "9d", 0.5, 0, 0.5], ["Y", "3a", 0, 0, 0], ["Y", "3b", 0, 0, 0.5], ["Y", "9e", 0.5, 0, 0], ["S", "6c", 0, 0, 0.2571], ["S", "18h", 0.1622, 0.8378, 0.5881]], "relaxed_in": "r²SCAN", "starting_structure": "a calculated one from the Alexandria database"}, "ground_state": {"method": "r²SCAN", "program": "dft", "energy_above_hull_meV_per_atom": 12, "magnetic_order": "none"}, "notes_on_the_results": {"notes": ["The plasma frequency is 5.39 eV in the ab plane and 5.58 along c, with a root mean square of 5.46. On their own k-mesh, these sums have 0.48 states per eV and atom at the Fermi level.", "The resistivity times λ is 13.3 × 10⁻¹⁶ Ω m² in the ab plane and 12.2 along c, with a harmonic mean of 12.9."]}, "run_times": {"this_property": ["r²SCAN single point with band energies, 21 runs (16 atoms, 5×5×5 k-mesh): from 9 s (bands at 32 k-points) to 94 s (bands at 1,318 k-points) on 16 vCPUs (AMD EPYC), summing to 18 min.", "BoltzTraP2, band interpolation and Boltzmann transport, 5 runs (16 atoms): from 5 s (8 bands, 32 irreducible k-points) to 12 s (8 bands, 1,156 irreducible k-points) on 4 vCPUs (AMD EPYC), summing to 39 s.", "BoltzTraP2, band interpolation and Boltzmann transport, 2 runs (16 atoms, 8 bands): 48 s (3,281 irreducible k-points) and 13 min (9,224 irreducible k-points) on 32 vCPUs.", "Together these used 12 vCPU-hours."]}}